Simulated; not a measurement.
{"formula": "Sb2Se3", "space_group": "Pnma", "property": "Mössbauer parameters", "of": {"nucleus": "121Sb"}, "method": {"name": "r²SCAN+rVV10", "program": "dft", "known_error": "In our tests its isomer shifts missed 16 measured ones by 0.5 mm/s on average, and its quadrupole couplings missed 83 measured ones of various elements, three of them Sb's, by 10% in the median."}, "notes": ["The parameters are for atoms at rest. Velocities are for the γ ray of 37.13 keV. The coupling is eQVzz, for the ground level's tabulated quadrupole moment Q of −543 mb (Stone, IAEA, INDC(NDS)-0833, 2021). A site's number counts its element's sites in the structure's order.", "The isomer shift is against InSb, from the density at the nucleus by a straight line that is fitted to the measured shifts of 16 sites. In our tests that line put InSb itself at +0.47 mm/s, and not at zero. How well it ranks similar crystals hasn't been tested.", "Spin–orbit coupling is left out, which can move the gradients at and beside Sb. In our tests it moved some heavy elements' by next to nothing, and Bi's in Bi₂Se₃ by over half.", "The remaining notes are on the crystal's structure and ground state.", "A crystal with this formula and space group has been made, but this one began from another, predicted structure, and needn't have the same arrangement of atoms.", "Without spin–orbit coupling, a narrow gap in r²SCAN+rVV10 of a compound of Sb, Te, Hg or Tl can be too wide as well as too narrow."], "caution": "The crystal's structure or ground state is in some doubt; see the notes after the results.", "structure": {"cell": {"a": 12.557, "b": 3.818, "c": 12.446}, "sites": [["Sb", "4c", 0.034, 0.25, 0.2383], ["Sb", "4c", 0.2453, 0.25, 0.442], ["Se", "4c", -0.015, 0.25, 0.6163], ["Se", "4c", 0.1109, 0.25, 0.961], ["Se", "4c", 0.2404, 0.25, 0.2336]], "relaxed_in": "r²SCAN+rVV10", "starting_structure": "a calculated one from the Materials Project"}, "values": {"sites": {"Sb1": {"isomer_shift_mm_per_s": -4.66, "quadrupole_coupling_mm_per_s": 8.34, "Vzz_1e21_V_per_m2": -19.0, "asymmetry": 0.02, "Vzz_axis": "at 50° to its shortest bond (to Se)"}, "Sb2": {"isomer_shift_mm_per_s": -4.59, "quadrupole_coupling_mm_per_s": 8.98, "Vzz_1e21_V_per_m2": -20.5, "asymmetry": 0.07, "Vzz_axis": "at 47° to its shortest bond (to Se)"}}, "mean_isomer_shift_mm_per_s": -4.63}, "ground_state": {"method": "r²SCAN+rVV10", "program": "dft", "energy_above_hull_meV_per_atom": 67, "magnetic_order": "none"}, "notes_on_the_results": {"notes": ["By Löwdin's projections, Sb1's valence shell holds 1.85 s and 2.57 p electrons, of which the p orbital along the axis of Vzz holds 1.00 electrons, and the two across it 0.79 each on average; Sb2's valence shell holds 1.85 s and 2.57 p electrons, of which the p orbital along the axis of Vzz holds 1.00 electrons, and the two across it 0.78 each on average. These counts move charge from anions to cations, so they compare only between sites with like neighbours, and to about 0.03 electron. In our tests such counts followed large changes of a gradient, but not always those of about 10%. In a few test crystals an s electron was worth about −19 mm/s of shift, and a p electron +1.", "The remaining notes are on the crystal's structure and ground state.", "The crystal's relaxation moved far from the starting structure.", "The crystal lies 67 meV per atom above another structure of this formula, a measured one (COD 1537807) in space group Pnma too but with its atoms arranged differently."]}, "run_times": {"this_property": ["r²SCAN+rVV10 single point with electric field gradients (20 atoms, 90 k-points): 19 s on 16 vCPUs (AMD EPYC).", "r²SCAN+rVV10 single point (20 atoms, 90 k-points): 32 s on 16 vCPUs (AMD EPYC).", "Together these used 14 vCPU-minutes."]}}